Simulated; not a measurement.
{"material": "amorphous B₂Ge₂O₇ on 4H-SiC", "family": "amorphous insulators on GaN and silicon carbide", "design": {"channel": "4H-SiC", "host": "Ge", "guest": "B", "share": 0.5, "nitrogen": 0}, "what": "band alignment of amorphous B₂Ge₂O₇ on 4H-SiC(0001)", "method": "The line-up is the mean of 10 stacks in r²SCAN, and the insulator's edges are the median of 6 vibrating cells in dielectric-dependent PBE0. All were quenched with the learned potential PET-MAD. The channel's edges are HSE06's, with spin–orbit coupling. The code is our DFT code, but for the channel's lattice and spin–orbit shift and the permittivity, which are VASP's. The interfaces are abrupt, with no interlayer. A stack has a gap if r²SCAN gives it over 0.3 eV at its one k-point. The others are averaged in, and the barriers are unsound if they are the majority. The optical permittivity is from r²SCAN in VASP.", "check_against_measurements": {"summary": "Barriers for holes were compared with 18 photoemission values from three groups, mostly of simple oxides on GaN. A change of insulator within one group's values was 0.63 eV off, against 1.03 eV for predicting no change, but among the metal oxides alone it was hardly better than predicting no change. Barriers for electrons failed the same check (1.6 eV off, no better than no change), and oxynitrides, the interface's own dipole and the other properties are unchecked.", "properties": {"barrier for holes": {"bar": "missed, with an error in a change of 0.63 eV, where 0.5 was allowed and predicting no change gives 1.03", "least_change_taken_as_resolved": "0.65 eV"}}, "failed": {"barrier for electrons": "an error in a change of 1.63 eV, against a bar of 0.50 and 1.60 for predicting no change"}}, "known_limit": "Against 12 measured cases on GaN and SiC, ten of this method's conduction edges were within about 0.8 eV, as often high as low. MgO's was about 3 eV too low, and that of an oxide of Al and Ti 1.5 eV too high. So a change in the barrier for electrons between insulators was no better than predicting none.", "caveats": ["By our own rule, a cell is partly crystallised if its cations' strongest Bragg peak is over half a perfect crystal's. Glassy ones have 0.15 to 0.4 of it, and some lie between.", "The hybrid's gaps of these glasses can miss those of real films by about 2 eV either way. Silica's is 9.9 eV against a measured 8.9 (Afanas'ev and Stesmans, 2000), and MgO's barriers on GaN are 2.3 eV for holes and 0.1 for electrons, against a measured 1.2 and 2.8 (Supardan and colleagues, 2019)."], "percent_of_stacks_with_a_gap": 70.0, "channel_gap_ev": 3.137, "values": {"electron_barrier_ev": 1.655, "hole_barrier_ev": 3.51, "insulator_gap_ev": 8.302, "density_g_cm3": 2.69, "optical_permittivity": 2.238}, "standard_errors_of_sampling": {"electron_barrier_ev": 0.171, "hole_barrier_ev": 0.218, "insulator_gap_ev": 0.218, "density_g_cm3": 0.043, "optical_permittivity": 0.025}, "partly_crystallised_but_counted_with_the_rest": {"stacks": "0 of 10", "cells_of_the_glass": "0 of 6"}, "definitions": "The barrier for holes is the channel's valence edge less the insulator's, and that for electrons is the insulator's conduction edge less the channel's. By our own rule, the glass's valence edge passes over one filled level for every 20 anions, which in oxides usually puts it 0.2 to 0.7 eV under the highest, and with nitrogen can put it further. Its conduction edge passes over up to as many empty levels that are spread over fewer than ten atoms.", "run_times": ["r²SCAN and HSE06 on the channel's crystal in our DFT code (8 atoms): 8 s on 16 vCPUs (Intel Xeon).", "melt, quench and vibrations of the glass with PET-MAD, 6 runs (121 atoms): 1,031 to 1,606 s each on 4 vCPUs (Intel Xeon).", "r²SCAN relaxation of the glass in our DFT code, 6 runs (121 atoms): 335 to 755 s each on 16 vCPUs (AMD EPYC, Intel Xeon).", "levels of the glass in our DFT code, once with HSE06 and twice with dielectric-dependent PBE0, 6 runs (121 atoms): 396 to 539 s each on 16 vCPUs (AMD EPYC, Intel Xeon).", "melt and quench of the insulator on the channel with PET-MAD, 10 runs (290 atoms): 1,185 to 2,046 s each on 16 vCPUs (AMD EPYC).", "r²SCAN relaxation of the stack in our DFT code, 10 runs (386 atoms): 217 to 989 s each on 16 vCPUs (AMD EPYC, Intel Xeon)."]}